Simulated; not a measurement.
{"formula": "Ni2CoSe4", "space_group": "Imma", "property": "optical response and colour of a metal", "method": {"name": "r²SCAN", "program": "dft", "known_error": "In our tests on 21 metals, its reflectance near 633 nm missed the measured one by 4 percentage points in the median, but by 19 to 28 in copper, TiN and AuAl₂, and in an earlier test by 38 in VN."}, "notes": ["The spectrum is that of independent particles, without local fields or spin–orbit coupling. The free electrons' damping isn't calculated, but taken as 0.1 eV. The transitions between bands are smeared by 0.1 eV, and their lifetimes, which would smooth peaks and dips, are left out.", "A reflectance is a flat surface's at normal incidence, and the colour is that of its mirror reflection in daylight. They and ε are means over polarisations. The film is free-standing and has that mean ε, and the sunlight is AM1.5G. The sphere is far smaller than the wavelength, and a value for a range is a mean over photon energy.", "The lowest plasmon is taken as the first energy at which ε₁ rises through zero with an ε₂ under 2, or under 5 if that zero is sharp. The strongest peak of energy loss can lie far higher. Over 8 eV ε₁ often grazes zero, so the plasmon can be many eV wide, and another zero could have counted. Its energy hasn't been tested against measurement."], "caution": "The crystal's structure or ground state is in some doubt; see the notes after the results.", "values": {"unscreened_plasma_energy_of_free_electrons_eV": 3.04, "least_unscreened_plasma_energy_over_polarisations_eV": 2.98, "polarisation_of_plasmon_and_onset": "none, as they are those of the mean ε", "lowest_plasmon_eV": 20.84, "interband_onset_eV": null, "reflectance_percent": {"450 nm": 50, "550 nm": 53, "633 nm": 53, "650 nm": 53}, "permittivity_at_633_nm": {"ε1": -0.29, "ε2": 19}, "interband_ε2": {"0.5 eV": 55, "0.75 eV": 38, "1 eV": 31, "1.25 eV": 27, "1.5 eV": 23, "2 eV": 19, "3 eV": 11, "5 eV": 5.2}, "plasmonic_quality_−ε1/ε2_at_633_nm": 0.02, "colour_CIELAB": {"L*": 78, "a*": 0, "b*": 3, "C*": 3}, "sunlight_absorbed_by_an_opaque_piece_percent": 44, "daylight_through_a_10_nm_film_percent": 26, "width_of_hyperbolic_range_eV": 0.0, "absorption_of_a_small_sphere_in_water_um2_per_um3": {"400 to 700 nm": 19, "700 to 1350 nm": 5.6}, "mean_interband_ε2_from_800_to_2500_nm": 34}, "structure": {"cell": {"a": 6.943, "b": 7.022, "c": 9.865}, "sites": [["Ni", "4a", 0, 0, 0], ["Ni", "4e", 0, 0.25, 0.626], ["Co", "4c", 0.25, 0.25, 0.25], ["Se", "8h", 0, 0.0205, 0.2429], ["Se", "8i", 0.2345, 0.25, 0.0101]], "relaxed_in": "r²SCAN", "starting_structure": "a guess, made by putting other elements into another crystal's structure, and relaxing or resizing it with learned potentials"}, "ground_state": {"method": "r²SCAN", "program": "dft", "energy_above_hull_meV_per_atom": 0, "magnetic_order": "none"}, "notes_on_the_results": {"notes": ["The free electrons' plasma energy is 3.04 eV (3.0 along a, 3.1 along b and 3.0 along c). The mean ε₁ first rises through zero at 0.37 eV, but with an ε₂ of 47 that is too damped to count as a plasmon. The lowest zero that is sharp, or has little loss, is the plasmon at 20.84 eV.", "Up to 8 eV, the mean ε₂ of the transitions between bands has a local peak of 57 at 0.6 eV. It is already over 1 at 0.3 eV, the lowest energy that is looked at, so no onset is given. A clear window, in which it stays under 1 just above the plasmon, is looked for only where the plasmon lies under 5 eV.", "At 633 nm, by axis, ε is −2.9 + 18i along a, 1.6 + 20i along b and 0.38 + 19i along c. Depending on the polarisation, it reflects 56% along a, 52% along b and 53% along c, a contrast of 3 points by the unrounded values.", "Between 0.5 and 5 eV, a small sphere of it in water absorbs with its most prominent peak at 3.71 eV, where its cross-section for each volume is 67 μm² per μm³ and ε is −1.8 + 4.8i for the polarisation that absorbs most. The sphere's plasmon needs ε₁ near −3.5 and a small ε₂.", "From 0.74 eV to 2.05 eV, ε₁ is negative for one polarisation and positive for another, and that is the widest of several such stretches. But to count as hyperbolic it has to be larger in size than ε₂ in both, and no such range is 0.05 eV wide. Within that stretch it comes nearest at 1.24 eV, where ε is −6.8 + 29i along a, 5.8 + 24i along b and 0.19 + 31i along c.", "The remaining notes are on the crystal's structure and ground state.", "Learned potentials relaxed some other structures of this formula and put them higher, and DFT didn't calculate them, so one may still be lower."]}, "run_times": {"this_property": ["r²SCAN single point with independent-particle optics (14 atoms, 288 k-points, 144-point k-mesh for the optics, 221 bands, k·p interpolation between the k-points): 4.5 min on 4 vCPUs (Intel Xeon)."]}}